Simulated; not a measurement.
{"formula": "NiP2Se6", "space_group": "C2", "property": "electric field gradients and quadrupole couplings", "method": {"name": "r²SCAN+rVV10", "program": "our DFT code", "known_error": "In our tests on 74 crystals, 83 quadrupole couplings of various elements lay typically 10% from the measured ones, and within 25% four times in five, though small ones can be far off."}, "notes": ["The gradients are for atoms at rest. Vzz is the tensor's principal value of largest size. A coupling is the size of eQVzz/h, for the isotope's tabulated quadrupole moment Q (Stone, IAEA, INDC(NDS)-0833, 2021). A site's number counts its element's sites in the structure's order.", "The gradient at Ni is less sure than the known error says. In our repeats of gradients over 0.3 × 10²¹ V/m² that passed our other checks, our DFT code's and VASP's sizes differed by over a quarter at 17 of 48 sites of Ni and 12 of 44 of Ir, against 4% of all others."], "caution": "Some of these results are doubtful; see the notes after them.", "structure": {"cell": {"a": 6.084, "b": 10.543, "c": 6.838, "beta": 106.07}, "sites": [["Ni", "2a", 0, 0, 0], ["P", "4c", 0.0515, 0.667, 0.1648], ["Se", "4c", 0.2271, 0.8501, 0.245], ["Se", "4c", 0.224, 0.1511, 0.2422], ["Se", "4c", 0.2265, -0.001, 0.7591]], "relaxed_in": "r²SCAN+rVV10", "starting_structure": "a calculated one from the Alexandria database"}, "values": {"sites": {"Ni": {"Vzz_1e21_V_per_m2": 2.91, "asymmetry": 0.17, "Vzz_axis": "at 48° to its shortest bond (to Se)", "isotope": "61Ni", "quadrupole_coupling_size_MHz": 11.4, "highest_NQR_line_MHz": 5.73}, "P": {"Vzz_1e21_V_per_m2": -0.69, "asymmetry": 0.33}, "Se1": {"Vzz_1e21_V_per_m2": -41.5, "asymmetry": 0.92}, "Se2": {"Vzz_1e21_V_per_m2": -42.3, "asymmetry": 0.88}, "Se3": {"Vzz_1e21_V_per_m2": -42.4, "asymmetry": 0.88}}}, "ground_state": {"method": "r²SCAN+rVV10", "program": "our DFT code", "energy_above_hull_meV_per_atom": 45, "magnetic_order": "none"}, "notes_on_the_results": {"notes": ["By Löwdin's projections, Ni's d orbitals hold 8.65 electrons, and dxy + dx²−y² − (dxz + dyz)/2 − dz² is +0.11, with z along the axis of Vzz. These counts move charge from anions to cations, so they compare only between sites with like neighbours, and to about 0.03 electron. A positive imbalance makes Vzz more positive, but uneven p orbitals, which aren't counted, often outweigh it.", "Where the asymmetry is near 1, Vzz's sign and axis say little.", "The remaining notes are on the crystal's structure and ground state.", "In r²SCAN+rVV10, a gap as narrow as this crystal's is often half the real one, or less."]}, "run_times": {"this_property": ["Our DFT code, r²SCAN+rVV10 single point with electric field gradients (9 atoms, 180 k-points): 36 s on 4 vCPUs (AMD EPYC).", "Our DFT code, r²SCAN+rVV10 single point (9 atoms, 180 k-points): 50 s on 4 vCPUs (AMD EPYC).", "Together these used 5.7 vCPU-minutes."]}}